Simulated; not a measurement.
{"formula": "Ti8Sb", "space_group": "I4/mmm", "property": "electric field gradients and quadrupole couplings", "method": {"name": "r²SCAN", "program": "dft", "known_error": "In our tests on 74 crystals, 83 quadrupole couplings of various elements lay typically 10% from the measured ones, and within 25% four times in five, though small ones can be far off."}, "notes": ["The gradients are for atoms at rest. Vzz is the tensor's principal value of largest size. A coupling is the size of eQVzz/h, for the isotope's tabulated quadrupole moment Q (Stone, IAEA, INDC(NDS)-0833, 2021). A site's number counts its element's sites in the structure's order.", "Spin–orbit coupling is left out, which can move the gradients at and beside Sb. In our tests it moved some heavy elements' by next to nothing, and Bi's in Bi₂Se₃ by over half."], "caution": "Some of these results are doubtful; see the notes after them.", "values": {"sites": {"Ti1": {"Vzz_1e21_V_per_m2": -2.97, "asymmetry": 0.44, "isotope": "49Ti", "quadrupole_coupling_size_MHz": 17.7, "highest_NQR_line_MHz": 3.72}, "Ti2": {"Vzz_1e21_V_per_m2": 2.7, "asymmetry": 0.47, "isotope": "49Ti", "quadrupole_coupling_size_MHz": 16.1, "highest_NQR_line_MHz": 3.37}, "Sb": {"Vzz_1e21_V_per_m2": -5.54, "asymmetry": 0.0, "Vzz_axis": "along c", "isotope": "121Sb", "quadrupole_coupling_size_MHz": 72.8, "highest_NQR_line_MHz": 21.8}}}, "structure": {"cell": {"a": 9.046, "c": 3.874}, "sites": [["Ti", "8h", 0.3277, 0.3277, 0], ["Ti", "8i", 0.3385, 0, 0], ["Sb", "2a", 0, 0, 0]], "relaxed_in": "r²SCAN", "starting_structure": "a calculated one from the Alexandria database"}, "ground_state": {"method": "r²SCAN", "program": "dft", "energy_above_hull_meV_per_atom": 45, "magnetic_order": "none"}, "notes_on_the_results": {"notes": ["By Löwdin's projections, Sb's p orbital along the axis of Vzz holds 1.35 electrons, and the two across it 1.32 each on average. These counts move charge from anions to cations, so they compare only between sites with like neighbours, and to about 0.03 electron. In our tests an imbalance of under 0.2 electron followed the gradient poorly.", "At Ti1 and Ti2, a coarser mesh of k-points may change the gradient by up to a quarter, or by 0.04 × 10²¹ V/m² where it is small."]}, "run_times": {"this_property": ["r²SCAN single point with electric field gradients (9 atoms, 3,000 k-points): 15 s on 16 vCPUs (AMD EPYC).", "r²SCAN single point with electric field gradients (9 atoms, 1,296 k-points): 27 s on 4 vCPUs (AMD EPYC).", "r²SCAN single point (9 atoms, 648 k-points): 22 s on 4 vCPUs (AMD EPYC).", "Together these used 7.3 vCPU-minutes."]}}